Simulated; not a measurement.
{"formula": "Rb2CaV2O7", "space_group": "P2_1/c", "property": "band gap", "method": {"name": "HSE06, without phonons or spin–orbit coupling, but for the values that name the coupling", "program": "dft"}, "notes": ["Coordinates of k are in the reciprocal axes of the conventional cell."], "structure": {"cell": {"a": 10.319, "b": 5.981, "c": 14.979, "beta": 116.28}, "sites": [["Rb", "4e", -0.0049, 0.2201, 0.1256], ["Rb", "4e", 0.4726, 0.2338, 0.3278], ["Ca", "4e", 0.2719, 0.2389, 0.5232], ["V", "4e", 0.1607, 0.7324, 0.1404], ["V", "4e", 0.3294, 0.7291, 0.3784], ["O", "4e", 0.0182, 0.2059, 0.4322], ["O", "4e", 0.1799, 0.6865, 0.7619], ["O", "4e", 0.2281, 0.5591, 0.598], ["O", "4e", 0.2462, 0.0114, 0.6458], ["O", "4e", 0.2942, 0.03, 0.9061], ["O", "4e", 0.3302, 0.5857, 0.9625], ["O", "4e", 0.4839, 0.7328, 0.3653]], "relaxed_in": "r²SCAN", "starting_structure": "a calculated one from the Materials Project"}, "values": {"band_gap_eV": 5.15, "gap_type": "indirect, but nearly direct", "valence_top_at": "Γ", "conduction_bottom_at": "zone-boundary point k = (0, 0, 0.5)", "least_direct_gap_eV": 5.16, "least_direct_gap_at": "Γ", "band_gap_with_spin_orbit_eV": 5.15}, "ground_state": {"method": "r²SCAN", "program": "dft", "energy_above_hull_meV_per_atom": 0, "band_gap_eV": 3.91, "magnetic_order": "none"}, "notes_on_the_results": {"notes": ["At their nearest, the two edges' k-points lie 0.23 Å⁻¹ apart.", "Spin–orbit coupling doesn't change the gap in r²SCAN on this structure, and so is taken not to change HSE06's."], "on_the_method": {"known_error": "In our tests on 35 oxides of early transition metals to which it gave over 4 eV, HSE06's gap was always wider than the measured one, mostly an edge of absorption, by 1.0 eV on average."}}, "run_times": {"this_property": ["HSE06 single point with band energies (48 atoms, 8 k-points, bands at 4 k-points): 40 s on 32 vCPUs (AMD EPYC).", "r²SCAN+SOC single point with band energies (48 atoms, 12 k-points, with a search for the band edges over many further k-points): 48 s on 16 vCPUs (AMD EPYC).", "Together these used 34 vCPU-minutes.", "Of these, the runs added for a study of the band edges with spin–orbit coupling (methods run: r²SCAN+SOC) used 13 vCPU-minutes.", "A calculation may also rest on runs that weren't added for it."]}}